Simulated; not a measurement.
{"formula": "AgIn3", "space_group": "P4/mmm", "property": "relaxed structure and formation energy", "method": {"name": "r²SCAN", "program": "dft", "known_error": "On alloys and other crystals with few anions or none in our tests, it missed measured formation enthalpies by 0.05 eV per atom and volumes by 1.5% on average. Its competing phases and elements may have used any of our builds. Put on one zero, their energies agreed within 0.13 meV per atom in nine of ten, but about one magnetic run in fifty ended in another state."}, "notes": ["A learned potential took the relaxation's first steps, and DFT finished it. No distortion of lower symmetry was looked for, except any that an order of spins or orbitals brings, so the crystal may be unstable against one.", "The hull is built from a list of measured and predicted phases of these elements, in the same method. Most of those were relaxed by a learned potential and then loosely by DFT, which in a few left the potential's cell as it was.", "In our tests the cohesive energies of 22 transition metals missed by 0.4 eV per atom on average, and a compound carries its elements' errors in proportion.", "The states at the Fermi level are averaged over about 0.1 eV.", "A label such as In1 counts that element's sites, in the structure's order.", "The formation energy is relative to fcc Ag and tetragonal In."], "structure": {"cell": {"a": 3.248, "c": 8.806}, "sites": [["Ag", "1a", 0, 0, 0], ["In", "1b", 0, 0, 0.5], ["In", "2h", 0.5, 0.5, 0.2204]], "relaxed_in": "r²SCAN", "before_relaxation": {"source": "a calculated one from the Alexandria database", "space_group": "P4/mmm", "cell": {"a": 3.321, "c": 8.743}, "sites": [["Ag", "1a", 0, 0, 0], ["In", "1b", 0, 0, 0.5], ["In", "2h", 0.5, 0.5, 0.2183]]}}, "values": {"formation_energy_eV_per_atom": 0.004, "energy_above_hull_meV_per_atom": 53, "cohesive_energy_eV_per_atom": 2.51, "band_gap_eV": 0.0, "states_at_fermi_level_per_eV_per_atom": 0.36, "unenhanced_sommerfeld_coefficient_mJ_per_K2_per_mol_of_atoms": 0.84, "density_g_per_cm3": 8.08, "volume_Å3_per_atom": 23.23, "magnetic_order": "none", "dimensions_of_bonding": 3, "is_polar": false, "nearest_neighbours_Å": {"Ag–In": 3.01, "In–In": 3.25}, "neighbours": {"Ag": "8 In at 3.01 Å and 4 Ag at 3.25 Å [cuboctahedron]", "In1": "12 In (4 at 3.25 and 8 at 3.37 Å) [cuboctahedron]", "In2": "4 Ag at 3.01 Å and 8 In (4 at 3.25 and 4 at 3.37 Å) [cuboctahedron]"}, "lowest_mixture_of_other_formulas": [{"formula": "AgIn2", "space_group": "Fm-3m", "share_of_atoms": 0.75, "formation_energy_eV_per_atom": -0.066, "structure_is_by_analogy": true}, {"formula": "In", "share_of_atoms": 0.25}], "energy_above_that_mixture_meV_per_atom": 53}, "notes_on_the_results": {"notes": ["Another structure of this formula, one built by analogy with a form of Ag₃In₈Ga, in space group Pm-3m, lies 46 meV per atom below the crystal. That structure has a formation energy of −0.043 eV per atom and 25.4 Å³ per atom, and is listed with 12 atoms in its primitive cell. On its own mesh of k-points, that structure's gap is zero in r²SCAN.", "The AgIn₂ in the mixture lies 19 meV per atom below a measured form, which is in space group I4/mcm (COD 1509415).", "No moments survive from a start with parallel spins."]}, "run_times": {"relaxation_and_ground_state": ["The learned potential PET-MAD, first guess at the structure, which DFT may not use (4 atoms): 12 s on 4 vCPUs (AMD EPYC).", "r²SCAN single point, 3 runs (4 atoms): from 3 s (324 k-points, light settings) to 9 s (324 k-points, spin-polarised, light settings) on 4 vCPUs (Intel Xeon), summing to 18 s.", "r²SCAN relaxation (4 atoms, 384 k-points, 9 steps): 11 s on 4 vCPUs (Intel Xeon).", "r²SCAN relaxation (4 atoms, 2,250 k-points, 5 steps): 17 s on 16 vCPUs (Intel Xeon).", "r²SCAN single point with band energies (4 atoms, 432 k-points, bands at 234 k-points): 14 s on 4 vCPUs (Intel Xeon).", "Together these used 8.2 vCPU-minutes."]}}